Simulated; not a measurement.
{"formula": "Zr4Ru7Ge6", "space_group": "Im-3m", "property": "Mössbauer parameters", "of": {"nucleus": "99Ru"}, "method": {"name": "r²SCAN", "program": "dft", "known_error": "In our tests its isomer shifts missed 11 measured ones by 0.06 mm/s on average, of a range of 1.9."}, "notes": ["The parameters are for atoms at rest. Velocities are for the γ ray of 89.4 keV. The coupling is eQVzz, for the excited level's tabulated quadrupole moment Q of +231 mb (Stone, IAEA, INDC(NDS)-0833, 2021). A site's number counts its element's sites in the structure's order.", "The isomer shift is against Ru metal, from the density at the nucleus by a straight line that is fitted to the measured shifts of 11 sites. Four of those are complex ions, which we calculated in salts of our own choice. We haven't compared this nucleus's calculated couplings with measured ones."], "values": {"sites": {"Ru1": {"isomer_shift_mm_per_s": -0.5, "quadrupole_coupling_mm_per_s": 0}, "Ru2": {"isomer_shift_mm_per_s": -0.25, "quadrupole_coupling_mm_per_s": 0.46, "Vzz_1e21_V_per_m2": 5.89, "asymmetry": 0, "Vzz_axis": "along ⟨100⟩"}}, "mean_isomer_shift_mm_per_s": -0.29}, "structure": {"cell": {"a": 8.137}, "sites": [["Zr", "8c", 0.25, 0.25, 0.25], ["Ru", "2a", 0, 0, 0], ["Ru", "12d", 0.25, 0, 0.5], ["Ge", "12e", 0.3094, 0, 0]], "relaxed_in": "r²SCAN", "starting_structure": "a calculated one from the Alexandria database"}, "ground_state": {"method": "r²SCAN", "program": "dft", "energy_above_hull_meV_per_atom": 0, "magnetic_order": "none"}, "notes_on_the_results": {"notes": ["By Löwdin's projections, Ru1's d orbitals hold 7.49 electrons; Ru2's d orbitals hold 7.37 electrons, and dxy + dx²−y² − (dxz + dyz)/2 − dz² is +0.25, with z along the axis of Vzz. These counts move charge from anions to cations, so they compare only between sites with like neighbours, and to about 0.03 electron. A positive imbalance makes Vzz more positive, but uneven p orbitals, which aren't counted, often outweigh it."]}, "run_times": {"this_property": ["r²SCAN single point with electric field gradients (17 atoms, 9×9×9 k-mesh): 14 s on 16 vCPUs (Intel Xeon).", "r²SCAN single point with electric field gradients (17 atoms, 7×7×7 k-mesh): 24 s on 4 vCPUs (Intel Xeon).", "r²SCAN single point (17 atoms, 7×7×7 k-mesh): 34 s on 4 vCPUs (Intel Xeon).", "Together these used 7.6 vCPU-minutes."]}}